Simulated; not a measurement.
{"formula": "Pt2Ag3Au3", "space_group": "Immm", "property": "plasma frequency and Fermi velocity", "method": {"name": "r²SCAN", "program": "The DFT code and BoltzTraP2 26.3.1", "known_error": "In our tests on 28 metals, its plasma frequencies missed the measured ones by 13% in the median and were mostly too high, most of all in the magnets Fe and FeSn, at 1.7 and 2.6 times the measured."}, "notes": ["BoltzTraP2 interpolated the bands from 5117 irreducible k-points. The sums over the Fermi surface are at 300 K, without spin–orbit coupling. The plasma frequency is Drude's, unscreened. All electrons are taken to have one mean free path λ, which isn't calculated. Correlations that make electrons heavier are left out."], "values": {"plasma_frequency_eV": 6.32, "rms_fermi_velocity_1e5_m_per_s": 8.36, "resistivity_times_mean_free_path_1e-16_ohm_m2": 11.0, "lowest_plasma_frequency_eV": 6.09, "highest_plasma_frequency_eV": 6.57, "resistivity_times_mean_free_path_along_best_axis_1e-16_ohm_m2": 9.9, "resistivity_times_mean_free_path_along_worst_axis_1e-16_ohm_m2": 12.0}, "structure": {"cell": {"a": 4.019, "b": 4.091, "c": 16.29}, "sites": [["Pt", "4i", 0, 0, 0.2506], ["Ag", "2a", 0, 0, 0], ["Ag", "4j", 0.5, 0, 0.1278], ["Au", "2c", 0.5, 0.5, 0], ["Au", "4j", 0.5, 0, 0.3725]], "relaxed_in": "r²SCAN", "starting_structure": "a calculated one from the Alexandria database"}, "ground_state": {"method": "r²SCAN", "program": "dft", "energy_above_hull_meV_per_atom": 35, "magnetic_order": "none"}, "notes_on_the_results": {"notes": ["The plasma frequency is 6.57 eV along a, 6.27 along c and 6.09 along b, with a root mean square of 6.32. On their own k-mesh, these sums have 0.37 states per eV and atom at the Fermi level.", "The resistivity times λ is 9.90 × 10⁻¹⁶ Ω m² along a, 11.3 along b and 12.0 along c, with a harmonic mean of 11.0."]}, "run_times": {"this_property": ["r²SCAN single point with band energies (8 atoms, 320 k-points, bands at 98 k-points): 19 s on 4 vCPUs (AMD EPYC).", "r²SCAN single point with band energies, 13 runs (8 atoms, 320 k-points): from 10 s (bands at 282 k-points) to 24 s (bands at 1,023 k-points) on 16 vCPUs (AMD EPYC), summing to 3.7 min.", "BoltzTraP2, band interpolation and Boltzmann transport, 4 runs (8 atoms): from 11 s (5 bands, 98 irreducible k-points) to 33 s (6 bands, 1,734 irreducible k-points) on 4 vCPUs (AMD EPYC), summing to 77 s.", "BoltzTraP2, band interpolation and Boltzmann transport (8 atoms, 6 bands, 5,117 irreducible k-points): 82 s on 32 vCPUs (Intel Xeon).", "Together these used 1.8 vCPU-hours."]}}